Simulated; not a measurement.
{"formula": "C7H3AgN2O2S", "space_group": "P2_1/c", "property": "spin–orbit splittings at the band edges", "method": {"name": "r²SCAN with spin–orbit coupling", "program": "dft", "known_error": "In our tests on 11 semiconductors with no atom heavier than tellurium, r²SCAN's split-off energies were typically 5% under the measured ones (in Carrier and Wei, arXiv:cond-mat/0403409), while its gaps are usually too narrow, and its spin splittings have had only one test against measurement (Sakano et al., arXiv:1205.3005)."}, "notes": ["The bands, and so the gap, were made self-consistent with spin–orbit coupling, with no atom moved.", "The crystal has an inversion, which with time reversal keeps every level twofold, so no band's spins are split.", "Coordinates of k are in the reciprocal axes of the conventional cell.", "The remaining notes are on the crystal's structure and ground state.", "r²SCAN+rVV10 puts Cu's and Ag's filled d levels too high, so such a compound's gap is typically 0.6 to 1.1 eV too narrow, and can close."], "structure": {"cell": {"a": 5.607, "b": 14.731, "c": 8.632, "beta": 96.2}, "sites": [["Ag", "4e", 0.2255, 0.0451, 0.0537], ["C", "4e", 0.1556, 0.5988, 0.2718], ["C", "4e", 0.3126, 0.2173, 0.4971], ["C", "4e", 0.3211, 0.125, 0.4732], ["C", "4e", 0.3386, 0.6398, 0.1799], ["C", "4e", 0.3476, 0.7338, 0.1574], ["C", "4e", 0.4779, 0.2282, 0.929], ["C", "4e", 0.5086, 0.5874, 0.1162], ["O", "4e", 0.0258, 0.6539, 0.3374], ["O", "4e", 0.1422, 0.5137, 0.2797], ["N", "4e", 0.3428, 0.6009, 0.6341], ["N", "4e", 0.4899, 0.1357, 0.9375], ["H", "4e", 0.1833, 0.2487, 0.5649], ["H", "4e", 0.196, 0.0808, 0.5242], ["H", "4e", 0.5046, 0.5149, 0.1368], ["S", "4e", 0.1793, 0.6801, 0.7201]], "relaxed_in": "r²SCAN+rVV10", "starting_structure": "a measured one from the Crystallography Open Database"}, "values": {"r²SCAN_gap_without_the_coupling_eV": 1.83, "r²SCAN_gap_with_the_coupling_eV": 1.82, "valence_top_at": "near k = (0.46, 0, −0.08)", "conduction_bottom_at": "Γ", "valence_spin_splitting_meV": 0, "valence_spin_splitting_coefficient_α_eV_Å": 0, "conduction_spin_splitting_meV": 0, "conduction_spin_splitting_coefficient_α_eV_Å": 0}, "ground_state": {"method": "r²SCAN+rVV10", "program": "dft", "energy_above_hull_meV_per_atom": 300, "magnetic_order": "none"}, "notes_on_the_results": {"notes": ["Without the coupling, neither edge is a threefold level that lies clear of the other bands, so no split-off energy is given."]}, "run_times": {"this_property": ["r²SCAN single point, 2 runs (64 atoms): 10 s (12 k-points) and 21 s (56 k-points) on 16 vCPUs (AMD EPYC).", "r²SCAN single point with band energies, 3 runs (64 atoms, 12 k-points): from 10 s (bands at 10 k-points) to 29 s (bands at 47 k-points) on 16 vCPUs (AMD EPYC), summing to 61 s.", "r²SCAN+SOC single point with band energies (64 atoms, 12 k-points, with a search for the band edges over many further k-points): 35 s on 16 vCPUs (AMD EPYC).", "Together these used 34 vCPU-minutes."]}}